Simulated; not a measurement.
{"formula": "Sr2CaSnS4", "space_group": "P2/m", "property": "spin–orbit splittings at the band edges", "method": {"name": "r²SCAN with spin–orbit coupling", "program": "dft", "known_error": "In our tests on 11 semiconductors with no atom heavier than tellurium, r²SCAN's split-off energies were typically 5% under the measured ones (in Carrier and Wei, arXiv:cond-mat/0403409), while its gaps are usually too narrow, and its spin splittings have had only one test against measurement (Sakano et al., arXiv:1205.3005)."}, "notes": ["The bands, and so the gap, were made self-consistent with spin–orbit coupling, with no atom moved.", "The crystal has an inversion, which with time reversal keeps every level twofold, so no band's spins are split.", "Coordinates of k are in the reciprocal axes of the conventional cell.", "The remaining notes are on the crystal's structure and ground state.", "The gap in r²SCAN+rVV10 is typically 20 to 30% too narrow, by our tests."], "structure": {"cell": {"a": 7.19, "b": 4.164, "c": 7.246, "beta": 109.43}, "sites": [["Sr", "1a", 0, 0, 0], ["Sr", "1f", 0, 0.5, 0.5], ["Ca", "1e", 0.5, 0.5, 0], ["Sn", "1g", 0.5, 0, 0.5], ["S", "2m", 0.2605, 0, 0.7578], ["S", "2n", 0.2574, 0.5, 0.2473]], "relaxed_in": "r²SCAN+rVV10", "starting_structure": "a calculated one from the Alexandria database"}, "values": {"r²SCAN_gap_without_the_coupling_eV": 1.99, "r²SCAN_gap_with_the_coupling_eV": 1.99, "valence_top_at": "zone-boundary point k = (0, 0, 0.5)", "conduction_bottom_at": "Γ", "valence_spin_splitting_meV": 0, "valence_spin_splitting_coefficient_α_eV_Å": 0, "conduction_spin_splitting_meV": 0, "conduction_spin_splitting_coefficient_α_eV_Å": 0}, "ground_state": {"method": "r²SCAN+rVV10", "program": "dft", "energy_above_hull_meV_per_atom": 57, "magnetic_order": "none"}, "notes_on_the_results": {"notes": ["Without the coupling, neither edge is a threefold level that lies clear of the other bands, so no split-off energy is given."]}, "run_times": {"this_property": ["r²SCAN single point, 2 runs (8 atoms): 8 s (48 k-points) and 16 s (200 k-points) on 4 vCPUs (AMD EPYC).", "r²SCAN single point with band energies, 2 runs (8 atoms, 48 k-points): 8 s (bands at 53 k-points) and 17 s (bands at 115 k-points) on 4 vCPUs (AMD EPYC).", "r²SCAN+SOC single point with band energies (8 atoms, 48 k-points, with a search for the band edges over many further k-points): 9 s on 16 vCPUs (AMD EPYC).", "Together these used 5.7 vCPU-minutes."]}}